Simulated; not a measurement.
{"formula": "Ni3InSnS2", "space_group": "R-3m", "property": "relaxed structure and formation energy", "method": {"name": "r²SCAN", "program": "dft", "known_error": "On compounds other than oxides and halides in our tests, it missed measured formation enthalpies by 0.06 eV per atom and volumes by 1.6% on average. Its competing phases and elements may have used any of our builds. Put on one zero, their energies agreed within 0.13 meV per atom in nine of ten, but about one magnetic run in fifty ended in another state."}, "notes": ["A learned potential took the relaxation's first steps, and DFT finished it. No distortion of lower symmetry was looked for, except any that an order of spins or orbitals brings, so the crystal may be unstable against one.", "The values with spin–orbit coupling rest on a further run, with no atom moved. All the others leave it out.", "The hull is built from a list of measured and predicted phases of these elements, in the same method. Most of those were relaxed by a learned potential and then loosely by DFT, which in a few left the potential's cell as it was.", "In our tests the cohesive energies of 22 transition metals missed by 0.4 eV per atom on average, and a compound carries its elements' errors in proportion.", "The states at the Fermi level are averaged over about 0.1 eV.", "Our list of phases has no other structure of this formula, so none was compared."], "structure": {"cell": {"a": 5.396, "c": 13.345}, "sites": [["Ni", "9d", 0.5, 0, 0.5], ["In", "3a", 0, 0, 0], ["Sn", "3b", 0, 0, 0.5], ["S", "6c", 0, 0, 0.2795]], "relaxed_in": "r²SCAN", "before_relaxation": {"source": "a calculated one, made by putting other elements into a structure from the Materials Project or the Crystallography Open Database and relaxing it with the learned potential PET-OMat", "space_group": "R-3m", "cell": {"a": 5.453, "c": 13.376}, "sites": [["Ni", "9d", 0.5, 0, 0.5], ["In", "3a", 0, 0, 0], ["Sn", "3b", 0, 0, 0.5], ["S", "6c", 0, 0, 0.2795]]}}, "values": {"formation_energy_eV_per_atom": -0.447, "energy_above_hull_meV_per_atom": 0, "cohesive_energy_eV_per_atom": 4.09, "band_gap_eV": 0.0, "states_at_fermi_level_per_eV_per_atom": 0.43, "unenhanced_sommerfeld_coefficient_mJ_per_K2_per_mol_of_atoms": 1.01, "density_g_per_cm3": 7.01, "volume_Å3_per_atom": 16.03, "magnetic_order": "none", "formation_energy_with_spin_orbit_eV_per_atom": -0.446, "band_gap_with_spin_orbit_eV": 0.0, "states_at_fermi_level_with_spin_orbit_per_eV_per_atom": 0.43, "dimensions_of_bonding": 3, "is_polar": false, "nearest_neighbours_Å": {"Ni–S": 2.17, "Ni–Sn": 2.7, "Ni–In": 2.72}, "neighbours": {"Ni": "2 S at 2.17 Å (180° apart), 4 Ni at 2.70 Å, 2 Sn at 2.70 Å and 2 In at 2.72 Å", "In": "6 Ni at 2.72 Å and 6 S at 3.20 Å [2 more S at 3.73 Å]", "Sn": "6 Ni at 2.70 Å and 2 S at 2.94 Å [6 more S at 3.46 Å]", "S": "3 Ni at 2.17 Å, 1 Sn at 2.94 Å and 3 In at 3.20 Å"}, "shortest_distances_of_other_pairs_Å": {"In–Sn": 3.83}, "lowest_mixture_of_other_formulas": [{"formula": "Ni6Sn5", "space_group": "C2/c", "share_of_atoms": 0.314, "formation_energy_eV_per_atom": -0.226, "structure_is_from": "our own calculations"}, {"formula": "Ni3S2", "space_group": "R32", "share_of_atoms": 0.262, "formation_energy_eV_per_atom": -0.432, "structure_is_from": "the Materials Project"}, {"formula": "Ni3In2S2", "space_group": "R-3m", "share_of_atoms": 0.233, "formation_energy_eV_per_atom": -0.488, "structure_is_from": "the Materials Project"}, {"formula": "In2S3", "space_group": "I4_1/amd", "share_of_atoms": 0.191, "formation_energy_eV_per_atom": -0.767, "structure_is_from": "the Materials Project"}], "energy_above_that_mixture_meV_per_atom": -3}, "notes_on_the_results": {"notes": ["Through its 6 S, In shares edges with 6 In. That count leaves out Ni and Sn.", "The formation energy is relative to ferromagnetic fcc Ni, tetragonal In, grey Sn and orthorhombic S₈.", "The relaxed crystal is itself among the listed phases, one from OQMD.", "No lower state came from starting with parallel or opposed spins."]}, "run_times": {"relaxation_and_ground_state": ["r²SCAN single point, 12 runs: from 4 s (7 atoms, 108 k-points, spin-polarised) to 2.5 min (14 atoms, 216 k-points, spin-polarised, light settings) on 4 vCPUs, summing to 5.2 min.", "r²SCAN single point (14 atoms, 200 k-points, spin-polarised, light settings): 18 s on 16 vCPUs (Intel Xeon).", "r²SCAN relaxation (7 atoms, 7×7×7 k-mesh, 5 steps): 4 s on one H100 GPU.", "r²SCAN single point with band energies (7 atoms, 432 k-points, bands at 189 k-points): 12 s on 4 vCPUs (Intel Xeon 6975P-C).", "r²SCAN single point with density of states (7 atoms, 196 k-points, 1,568-point k-mesh for the density of states): 9 s on 4 vCPUs (Intel Xeon 6975P-C).", "r²SCAN+SOC single point with density of states (7 atoms, 196 k-points, 1,568-point k-mesh for the density of states): 35 s on 4 vCPUs (Intel Xeon Platinum 8488C).", "Together these used 29 vCPU-minutes and 4 s of an H100."]}}